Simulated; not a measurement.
{"formula": "Ag2TcCl6", "space_group": "R-3", "property": "effective masses", "method": {"name": "r²SCAN+rVV10 without spin–orbit coupling or phonons, as the bare bands' conductivity masses, averaged over each edge's carriers at 300 K", "program": "The DFT code and BoltzTraP2 26.3.1", "known_error": "We have no test on magnets or on bands as narrow as its holes', whose masses depend strongly on the functional, and whose real carriers often hop as small polarons."}, "notes": ["A carrier's mass is the harmonic mean over directions.", "The distance to the next band is the least at one k-point, among the states within 0.1 eV of the edge.", "The masses are averaged over magnetic domains.", "The moments are held in their order, which a real crystal may have lost at 300 K. Another order, even of nearly the same energy, can halve or double a heavy mass.", "The remaining notes are on the crystal's structure and ground state.", "Without a U, the gap in r²SCAN+rVV10 of a compound with moments on an open d shell can be several times too narrow.", "r²SCAN+rVV10 can choose the wrong magnetic order, or give one to a crystal that really has none."], "caution": "Some of these results are doubtful; see the notes after them.", "values": {"electron_mass_mₑ": 2.8, "electron_masses_by_direction_mₑ": {"in the ab plane": 3.0, "along c": 2.6}, "electron_density_of_states_mass_mₑ": 4.7, "effective_density_of_conduction_states_at_300_K_per_cm3": 2.6e+20, "distance_to_the_next_conduction_band_of_its_spin_eV": 0.08, "hole_mass_mₑ": 3.9, "hole_masses_by_direction_mₑ": {"in the ab plane": 4.3, "along c": 3.2}, "hole_density_of_states_mass_mₑ": 4.2, "effective_density_of_valence_states_at_300_K_per_cm3": 2.2e+20, "distance_to_the_next_valence_band_of_its_spin_eV": 0.0}, "structure": {"cell": {"a": 6.478, "c": 16.683}, "sites": [["Ag", "6c", 0, 0, 0.231], ["Tc", "3a", 0, 0, 0], ["Cl", "18f", 0.0508, 0.3197, 0.0816]], "relaxed_in": "r²SCAN+rVV10", "starting_structure": "a calculated one, made by putting other elements into a structure from the Materials Project or the Crystallography Open Database and relaxing it with the learned potential PET-OMat"}, "ground_state": {"method": "r²SCAN+rVV10", "program": "dft", "energy_above_hull_meV_per_atom": 0, "magnetic_order": "antiferromagnetic"}, "notes_on_the_results": {"notes": ["The gap of these bands, 1.50 eV, is well under HSE06's, 2.62, so their edges may be other states than the real ones, or have other shapes.", "The magnetic cell is twice as large as the crystal's primitive cell. That folds the bands, so the next band can be the same one, brought from another wavevector.", "The remaining notes are on the crystal's structure and ground state.", "The crystal's relaxation moved far from the starting structure.", "In its magnetic order, a distortion strains the crystal by up to 0.2% and shifts atoms by up to 0.01 Å, which is averaged out in the structure that is given."]}, "run_times": {"this_property": ["r²SCAN+rVV10 single point with band energies, 5 runs (18 atoms, 108 k-points, spin-polarised): from 27 s (bands at 71 k-points) to 66 s (bands at 320 k-points) on 16 vCPUs (AMD EPYC), summing to 4.2 min.", "BoltzTraP2, band interpolation and Boltzmann transport (18 atoms, 20 bands, 602 irreducible k-points): 9 s on 4 vCPUs (AMD EPYC).", "Together these used 67 vCPU-minutes."]}}